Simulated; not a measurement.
{"formula": "AgFeBr4", "space_group": "P-42c", "property": "Bader charges", "method": {"name": "r²SCAN+U+rVV10 (U = 2.5 eV on Fe), with Bader's analysis of the density", "program": "our DFT code", "known_error": "In our tests on over 100 crystals, our DFT code's and VASP's mean charges of an element differed by 0.01 e in the median, and by about 0.3 e at most, in perchlorates, where our DFT code's match a calculation with all the electrons."}, "notes": ["A Bader charge is not an oxidation state: in a salt it's usually smaller, and in an alloy it also counts how the atoms share the space.", "Our own script averages the atoms' charges, and gives any maximum of the density on a bond between two like atoms of a non-metal or metalloid to those atoms.", "The remaining notes are on the crystal's structure and ground state.", "In our tests on five chlorides and bromides, the gap in r²SCAN with a U was up to 1.5 eV too narrow.", "r²SCAN+U+rVV10 can choose the wrong magnetic order, or give one to a crystal that really has none."], "caution": "The crystal's structure or ground state is in some doubt; see the notes after the results.", "values": {"mean_charges_e": {"Ag": 0.51, "Fe": 1.41, "Br": -0.48}, "mean_basin_volumes_Å3": {"Ag": 24.0, "Fe": 12.6, "Br": 37.9}}, "structure": {"cell": {"a": 5.794, "c": 11.199}, "sites": [["Ag", "2e", 0, 0, 0], ["Fe", "2b", 0.5, 0, 0.25], ["Br", "8n", 0.2568, 0.2769, 0.6334]], "relaxed_in": "r²SCAN+U+rVV10 (U = 2.5 eV on Fe)", "starting_structure": "a calculated one from the Alexandria database"}, "ground_state": {"method": "r²SCAN+U+rVV10", "program": "our DFT code", "energy_above_hull_meV_per_atom": 40, "magnetic_order": "antiferromagnetic"}, "notes_on_the_results": {"notes": ["The remaining notes are on the crystal's structure and ground state.", "Another structure of this formula, one from the Materials Project in space group P2_1/c, lies 15 meV per atom below the crystal."]}, "run_times": {"this_property": ["Our DFT code, r²SCAN+U+rVV10 single point with Bader charges (12 atoms, 100 k-points, spin-polarised): 63 s on 16 vCPUs (Intel Xeon)."]}}